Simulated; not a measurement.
{"formula": "BaSrTi2N4", "space_group": "P4mm", "property": "effective masses", "method": {"name": "r²SCAN without spin–orbit coupling or phonons, as the bare bands' conductivity masses, averaged over each edge's carriers at 300 K", "program": "The DFT code and BoltzTraP2 26.3.1", "known_error": "In our tests against HSE06 with spin–orbit coupling, r²SCAN's mean masses were 8% off for the electrons of 12 semiconductors and 13% off for the holes of nine, which were mostly too light."}, "notes": ["A carrier's mass is the harmonic mean over directions.", "The distance to the next band is the least at one k-point, among the states within 0.1 eV of the edge.", "Values are capped at 50 mₑ. A heavier mass is only rough, and the interpolation's noise can make it far too light.", "The remaining notes are on the crystal's structure and ground state.", "The gap in r²SCAN is typically 20 to 30% too narrow, by our tests."], "structure": {"cell": {"a": 3.935, "c": 7.887}, "sites": [["Ba", "1a", 0, 0, 0], ["Sr", "1b", 0.5, 0.5, 0.3329], ["Ti", "1a", 0, 0, 0.5777], ["Ti", "1b", 0.5, 0.5, 0.743], ["N", "1a", 0, 0, 0.3464], ["N", "1b", 0.5, 0.5, 0.973], ["N", "2c", 0.5, 0, 0.6579]], "relaxed_in": "r²SCAN", "starting_structure": "a calculated one from the Open Quantum Materials Database"}, "values": {"electron_mass_mₑ": 0.33, "electron_masses_by_direction_mₑ": {"in the ab plane": 0.22, "along c": "over 50"}, "electron_density_of_states_mass_mₑ": 1.1, "effective_density_of_conduction_states_at_300_K_per_cm3": 2.8e+19, "conduction_bottom_at": "Γ", "distance_to_the_next_conduction_band_eV": 1.2, "hole_mass_mₑ": 1.0, "hole_masses_by_direction_mₑ": {"in the ab plane": 0.72, "along c": 8.2}, "hole_density_of_states_mass_mₑ": 4.1, "effective_density_of_valence_states_at_300_K_per_cm3": 2.1e+20, "valence_top_at": "M", "distance_to_the_next_valence_band_eV": 0.0}, "ground_state": {"method": "r²SCAN", "program": "dft", "energy_above_hull_meV_per_atom": 14, "magnetic_order": "none"}, "notes_on_the_results": {"notes": ["Electrons, whose edge lies at Γ: 0.22 mₑ in the ab plane and 4400 along c, with a harmonic mean of 0.33. Their density-of-states mass, with all bands and valleys, is 1.07 mₑ. At the edge's own wavevector, the next band lies 1.24 eV higher. Among the states within 0.1 eV of the edge, that vertical distance falls to about 1.20 eV.", "Two bands meet at the valence top."]}, "run_times": {"this_property": ["r²SCAN single point with band energies, 5 runs (8 atoms, 64 k-points): from 7 s (bands at 1 k-point) to 29 s (bands at 203 k-points) on 4 vCPUs (AMD EPYC), summing to 1.7 min.", "r²SCAN single point with band energies, 2 runs (8 atoms, 64 k-points, bands at 320 k-points): 9 to 10 s each on 16 vCPUs (AMD EPYC).", "BoltzTraP2, band interpolation and Boltzmann transport (8 atoms, 3 bands, 708 irreducible k-points): 28 s on 4 vCPUs (AMD EPYC).", "Together these used 14 vCPU-minutes."]}}